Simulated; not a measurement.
{"series": "The ions of M(SiH3)(CO)3, in the gas", "what_changes": "the central atom, M", "about": "These values are gathered from the members' own records, and the series may have further members that aren't given here. A pair of members is compared in the methods that have both. The methods disagree on it if two put it in opposite orders, each by more than any stated margin, and it's otherwise too close to tell if one is within that margin. Signs are counted likewise. A percentage is null where the mean size is within the margin. Agreement between methods doesn't show that they're right.", "quantities": [{"quantity": "the vertical ionisation energy, in eV", "methods_and_checks": ["Single points in PySCF, in a triple-zeta basis with diffuse functions (quadruple zeta for CCSD(T)), on ωB97X-D3(BJ) structures, with a shared spin–orbit shift and, unless the value is vertical, zero-point energy. A member may never have been made. The check that follows covers only the members that are marked as within it. On 24 measured vertical ionisation energies of transition metals' compounds (d⁰ and d¹⁰ halides and oxides, metallocenes and two carbonyls), ωB97M-V is off by a mean of 0.22 eV (2.3%), which passes the limit of 5% that was set beforehand, as do its trends."], "members": [{"member": "Co(SiH3)(CO)3", "note": "Co(SiH3)(CO)3 has 1 further Co–H contact at a bonding distance (1.79 Å). ωB97M-V is 0.49 eV from CCSD(T) for this value, so the main value is unsure. CCSD(T) is unsure, since its triples move it by 0.67 eV for this value. Its own record has more doubts.", "ωB97M-V": 7.92, "PBE0-D3(BJ)": 8.06, "r²SCAN-D4": 8.43, "B2GP-PLYP-D3(BJ)": 9.61, "CCSD(T)": 8.41}, {"member": "Rh(SiH3)(CO)3", "ωB97M-V": 8.52, "PBE0-D3(BJ)": 8.59, "r²SCAN-D4": 8.7, "B2GP-PLYP-D3(BJ)": 8.84, "CCSD(T)": 8.68}, {"member": "Ir(SiH3)(CO)3", "ωB97M-V": 8.6, "PBE0-D3(BJ)": 8.72, "r²SCAN-D4": 8.81, "B2GP-PLYP-D3(BJ)": 8.92, "CCSD(T)": 8.81}], "agreement": {"margin": 0.05, "all methods": {"on_each_member's_sign": {"agree": 3, "disagree": 0}, "on_each_pair's_order": {"agree": 1, "disagree": 2}}, "PBE0-D3(BJ) against ωB97M-V": {"on_each_member's_sign": {"agree": 3, "disagree": 0}, "on_each_pair's_order": {"agree": 3, "disagree": 0}, "mean_difference": 0.11, "mean_absolute_difference_as_percent_of_the_mean_size": 1.3, "mean_absolute_difference_in_changes_between_members_as_percent_of_their_mean_size": 10.3}, "r²SCAN-D4 against ωB97M-V": {"on_each_member's_sign": {"agree": 3, "disagree": 0}, "on_each_pair's_order": {"agree": 3, "disagree": 0}, "mean_difference": 0.3, "mean_absolute_difference_as_percent_of_the_mean_size": 3.6, "mean_absolute_difference_in_changes_between_members_as_percent_of_their_mean_size": 48.5}, "B2GP-PLYP-D3(BJ) against ωB97M-V": {"on_each_member's_sign": {"agree": 3, "disagree": 0}, "on_each_pair's_order": {"agree": 1, "disagree": 2}, "mean_difference": 0.777, "mean_absolute_difference_as_percent_of_the_mean_size": 9.3, "mean_absolute_difference_in_changes_between_members_as_percent_of_their_mean_size": 201.5}, "CCSD(T) against ωB97M-V": {"on_each_member's_sign": {"agree": 3, "disagree": 0}, "on_each_pair's_order": {"agree": 3, "disagree": 0}, "mean_difference": 0.287, "mean_absolute_difference_as_percent_of_the_mean_size": 3.4, "mean_absolute_difference_in_changes_between_members_as_percent_of_their_mean_size": 48.5}}}, {"quantity": "the adiabatic ionisation energy, in eV", "methods_and_checks": ["Single points in PySCF, in a triple-zeta basis with diffuse functions (quadruple zeta for CCSD(T)), on ωB97X-D3(BJ) structures, with a shared spin–orbit shift and, unless the value is vertical, zero-point energy. A member may never have been made. Each ion has the lowest form that any start reached. Other isomers weren't searched for, and may lie lower. The check that follows covers only the members that are marked as within it. On 23 measured adiabatic ionisation energies of transition metals' compounds (small oxides, carbonyls, Cp compounds and three monofluorides), ωB97M-V is off by a mean of 0.22 eV (2.9%), which passes the limit of 5% that was set beforehand, as do its trends."], "members": [{"member": "Co(SiH3)(CO)3", "note": "Co(SiH3)(CO)3 has 1 further Co–H contact at a bonding distance (1.79 Å). Co(SiH3)(CO)3⁺ has 1 stretched or broken Co–H bond (3.02 Å). So this value isn't comparable with an intact ion's. ωB97M-V is 0.83 eV from CCSD(T) for this value, so the main value is unsure. CCSD(T) is unsure, since its triples move it by 1.00 eV for this value. Its own record has more doubts.", "ωB97M-V": 7.13, "PBE0-D3(BJ)": 7.35, "r²SCAN-D4": 7.99, "B2GP-PLYP-D3(BJ)": 9.2, "CCSD(T)": 7.96}, {"member": "Rh(SiH3)(CO)3", "ωB97M-V": 8.07, "PBE0-D3(BJ)": 8.21, "r²SCAN-D4": 8.28, "B2GP-PLYP-D3(BJ)": 8.31, "CCSD(T)": 8.19}, {"member": "Ir(SiH3)(CO)3", "ωB97M-V": 8.23, "PBE0-D3(BJ)": 8.34, "r²SCAN-D4": 8.35, "B2GP-PLYP-D3(BJ)": 8.39, "CCSD(T)": 8.32}], "agreement": {"margin": 0.05, "all methods": {"on_each_member's_sign": {"agree": 3, "disagree": 0}, "on_each_pair's_order": {"agree": 1, "disagree": 2}}, "PBE0-D3(BJ) against ωB97M-V": {"on_each_member's_sign": {"agree": 3, "disagree": 0}, "on_each_pair's_order": {"agree": 3, "disagree": 0}, "mean_difference": 0.157, "mean_absolute_difference_as_percent_of_the_mean_size": 2.0, "mean_absolute_difference_in_changes_between_members_as_percent_of_their_mean_size": 10.0}, "r²SCAN-D4 against ωB97M-V": {"on_each_member's_sign": {"agree": 3, "disagree": 0}, "on_each_pair's_order": {"agree": 3, "disagree": 0}, "mean_difference": 0.397, "mean_absolute_difference_as_percent_of_the_mean_size": 5.1, "mean_absolute_difference_in_changes_between_members_as_percent_of_their_mean_size": 67.3}, "B2GP-PLYP-D3(BJ) against ωB97M-V": {"on_each_member's_sign": {"agree": 3, "disagree": 0}, "on_each_pair's_order": {"agree": 1, "disagree": 2}, "mean_difference": 0.823, "mean_absolute_difference_as_percent_of_the_mean_size": 10.5, "mean_absolute_difference_in_changes_between_members_as_percent_of_their_mean_size": 173.6}, "CCSD(T) against ωB97M-V": {"on_each_member's_sign": {"agree": 3, "disagree": 0}, "on_each_pair's_order": {"agree": 3, "disagree": 0}, "mean_difference": 0.347, "mean_absolute_difference_as_percent_of_the_mean_size": 4.4, "mean_absolute_difference_in_changes_between_members_as_percent_of_their_mean_size": 67.3}}}, {"quantity": "the adiabatic electron affinity, in eV", "methods_and_checks": ["Single points in PySCF, in a triple-zeta basis with diffuse functions (quadruple zeta for CCSD(T)), on ωB97X-D3(BJ) structures, with a shared spin–orbit shift and, unless the value is vertical, zero-point energy. A member may never have been made. Each ion has the lowest form that any start reached. Other isomers weren't searched for, and may lie lower. The check that follows covers only the members that are marked as within it. On 36 measured adiabatic electron affinities of transition metals' compounds (mostly oxides and carbonyls, with only two halides), ωB97M-V is off by a mean of 0.20 eV (9.8%), which passes the limit of 12% that was set beforehand, as do its trends."], "members": [{"member": "Co(SiH3)(CO)3", "note": "Co(SiH3)(CO)3 has 1 further Co–H contact at a bonding distance (1.79 Å). Co(SiH3)(CO)3⁻ has 1 stretched or broken Co–H bond (3.23 Å). So this value isn't comparable with an intact ion's. The double hybrid lies 1.46 eV outside the other functionals' range for this value. Either side may be wrong, as where one determinant describes a species badly. In the reference determinant of CCSD(T), Co(SiH3)(CO)3⁻ is a mixture of spins (⟨S²⟩ is 0.97, against 0.75 for a pure doublet), which makes CCSD(T) and B2GP-PLYP-D3(BJ) less sure.", "ωB97M-V": 2.07, "PBE0-D3(BJ)": 2.23, "r²SCAN-D4": 2.35, "B2GP-PLYP-D3(BJ)": 0.61, "CCSD(T)": 1.91}, {"member": "Rh(SiH3)(CO)3", "ωB97M-V": 1.47, "PBE0-D3(BJ)": 1.68, "r²SCAN-D4": 1.94, "B2GP-PLYP-D3(BJ)": 1.84, "CCSD(T)": 1.61}, {"member": "Ir(SiH3)(CO)3", "ωB97M-V": 1.87, "PBE0-D3(BJ)": 2.04, "r²SCAN-D4": 2.25, "B2GP-PLYP-D3(BJ)": 2.04, "CCSD(T)": 1.9}], "agreement": {"margin": 0.05, "all methods": {"on_each_member's_sign": {"agree": 3, "disagree": 0}, "on_each_pair's_order": {"agree": 1, "disagree": 2}}, "PBE0-D3(BJ) against ωB97M-V": {"on_each_member's_sign": {"agree": 3, "disagree": 0}, "on_each_pair's_order": {"agree": 3, "disagree": 0}, "mean_difference": 0.18, "mean_absolute_difference_as_percent_of_the_mean_size": 10.0, "mean_absolute_difference_in_changes_between_members_as_percent_of_their_mean_size": 8.3}, "r²SCAN-D4 against ωB97M-V": {"on_each_member's_sign": {"agree": 3, "disagree": 0}, "on_each_pair's_order": {"agree": 3, "disagree": 0}, "mean_difference": 0.377, "mean_absolute_difference_as_percent_of_the_mean_size": 20.9, "mean_absolute_difference_in_changes_between_members_as_percent_of_their_mean_size": 31.7}, "B2GP-PLYP-D3(BJ) against ωB97M-V": {"on_each_member's_sign": {"agree": 3, "disagree": 0}, "on_each_pair's_order": {"agree": 1, "disagree": 2}, "mean_difference": -0.307, "mean_absolute_difference_as_percent_of_the_mean_size": 37.0, "mean_absolute_difference_in_changes_between_members_as_percent_of_their_mean_size": 305.0}, "CCSD(T) against ωB97M-V": {"on_each_member's_sign": {"agree": 3, "disagree": 0}, "on_each_pair's_order": {"agree": 2, "disagree": 0, "too_close_to_tell": 1}, "mean_difference": 0.00333, "mean_absolute_difference_as_percent_of_the_mean_size": 6.1, "mean_absolute_difference_in_changes_between_members_as_percent_of_their_mean_size": 50.0}}}, {"quantity": "the peak of the total cross section for ionisation by electrons, in Å²", "methods_and_checks": ["The binary-encounter-Bethe (BEB) model, on PySCF's Hartree–Fock orbitals with its threshold moved to DFT's ionisation energy, or on G₀W₀'s levels from ωB97X-D3(BJ). Both have core potentials beyond Ne. On 1 measured peak cross section of a transition metal's compound, BEB on Hartree–Fock's levels is off by 0.30 Å² (2.0%), but that is too few to judge."], "members": [{"member": "Co(SiH3)(CO)3", "note": "Co(SiH3)(CO)3 has 1 further Co–H contact at a bonding distance (1.79 Å).", "BEB on Hartree–Fock's levels": 14.2, "BEB on G₀W₀'s levels": 17.0}, {"member": "Rh(SiH3)(CO)3", "BEB on Hartree–Fock's levels": 16.8, "BEB on G₀W₀'s levels": 19.6}, {"member": "Ir(SiH3)(CO)3", "BEB on Hartree–Fock's levels": 17.2, "BEB on G₀W₀'s levels": 20.0}], "agreement": {"BEB on G₀W₀'s levels against BEB on Hartree–Fock's levels": {"on_each_member's_sign": {"agree": 3, "disagree": 0}, "on_each_pair's_order": {"agree": 3, "disagree": 0}, "mean_difference": 2.8, "mean_absolute_difference_as_percent_of_the_mean_size": 17.4, "mean_absolute_difference_in_changes_between_members_as_percent_of_their_mean_size": 0.0}}}, {"quantity": "the mean static electronic polarisability, in Å³", "methods_and_checks": ["ωB97M-V without its VV10 term, in PySCF, with all electrons in x2c-TZVPPall and diffuse functions. The polarisability is the electronic part alone, from the dipole in small static fields. The check that follows covers only the members that are marked as within it. On 16 measured polarisabilities (of hydrides, halides, three metallocenes and OsO4), ωB97M-V is off by a mean of 0.31 Å³ (3.6%), which passes the limit of 6% that was set beforehand, as do its trends."], "members": [{"member": "Co(SiH3)(CO)3", "note": "Co(SiH3)(CO)3 has 1 further Co–H contact at a bonding distance (1.79 Å).", "ωB97M-V": 15.7}, {"member": "Rh(SiH3)(CO)3", "ωB97M-V": 16.6}, {"member": "Ir(SiH3)(CO)3", "ωB97M-V": 17.1}]}]}